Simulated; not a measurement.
{"formula": "Sr2Au3InGe4", "space_group": "P-4m2", "property": "plasma frequency and Fermi velocity", "method": {"name": "r²SCAN", "program": "The DFT code and BoltzTraP2 26.3.1", "known_error": "In our tests on 28 metals, its plasma frequencies missed the measured ones by 13% in the median and were mostly too high, most of all in the magnets Fe and FeSn, at 1.7 and 2.6 times the measured."}, "notes": ["BoltzTraP2 interpolated the bands from 594 irreducible k-points. The sums over the Fermi surface are at 300 K, without spin–orbit coupling. The plasma frequency is Drude's, unscreened. All electrons are taken to have one mean free path λ, which isn't calculated. Correlations that make electrons heavier are left out."], "structure": {"cell": {"a": 4.461, "c": 11.123}, "sites": [["Sr", "2g", 0, 0.5, 0.2604], ["Au", "1a", 0, 0, 0], ["Au", "2g", 0, 0.5, 0.6274], ["In", "1b", 0.5, 0.5, 0], ["Ge", "1c", 0.5, 0.5, 0.5], ["Ge", "1d", 0, 0, 0.5], ["Ge", "2g", 0, 0.5, 0.8547]], "relaxed_in": "r²SCAN", "starting_structure": "a calculated one from the Alexandria database"}, "values": {"plasma_frequency_eV": 4.29, "rms_fermi_velocity_1e5_m_per_s": 7.59, "resistivity_times_mean_free_path_1e-16_ohm_m2": 21.3, "lowest_plasma_frequency_eV": 2.88, "highest_plasma_frequency_eV": 4.84, "resistivity_times_mean_free_path_along_best_axis_1e-16_ohm_m2": 17.4, "resistivity_times_mean_free_path_along_worst_axis_1e-16_ohm_m2": 38.6}, "ground_state": {"method": "r²SCAN", "program": "dft", "energy_above_hull_meV_per_atom": 29, "magnetic_order": "none"}, "notes_on_the_results": {"notes": ["The plasma frequency is 4.84 eV in the ab plane and 2.88 along c, with a root mean square of 4.29. On their own k-mesh, these sums have 0.27 states per eV and atom at the Fermi level.", "The resistivity times λ is 17.4 × 10⁻¹⁶ Ω m² in the ab plane and 38.6 along c, with a harmonic mean of 21.3."]}, "run_times": {"this_property": ["r²SCAN single point with band energies (10 atoms, 196 k-points, bands at 50 k-points): 24 s on 4 vCPUs (AMD EPYC).", "r²SCAN single point with band energies, 6 runs (10 atoms, 196 k-points): from 16 s (bands at 105 k-points) to 40 s (bands at 594 k-points) on 16 vCPUs (AMD EPYC), summing to 3.1 min.", "BoltzTraP2, band interpolation and Boltzmann transport, 4 runs (10 atoms, 5 bands): from 5 s (50 irreducible k-points) to 7 s (594 irreducible k-points) on 4 vCPUs (AMD EPYC), summing to 24 s.", "Together these used 53 vCPU-minutes."]}}